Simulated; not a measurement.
{"formula": "ZrPdZnIn", "space_group": "F-43m", "property": "plasma frequency and Fermi velocity", "method": {"name": "r²SCAN", "program": "The DFT code and BoltzTraP2 26.3.1", "known_error": "In our tests on 28 metals, its plasma frequencies missed the measured ones by 13% in the median and were mostly too high, most of all in the magnets Fe and FeSn, at 1.7 and 2.6 times the measured."}, "notes": ["BoltzTraP2 interpolated the bands from 256 irreducible k-points. The sums over the Fermi surface are at 300 K, without spin–orbit coupling. The plasma frequency is Drude's, unscreened. All electrons are taken to have one mean free path λ, which isn't calculated. Correlations that make electrons heavier are left out."], "structure": {"cell": {"a": 6.574}, "sites": [["Zr", "4a", 0, 0, 0], ["Pd", "4c", 0.25, 0.25, 0.25], ["Zn", "4d", 0.75, 0.75, 0.75], ["In", "4b", 0.5, 0.5, 0.5]], "relaxed_in": "r²SCAN", "starting_structure": "a calculated one from the Alexandria database"}, "values": {"plasma_frequency_eV": 5.0, "rms_fermi_velocity_1e5_m_per_s": 7.19, "resistivity_times_mean_free_path_1e-16_ohm_m2": 14.1}, "ground_state": {"method": "r²SCAN", "program": "dft", "energy_above_hull_meV_per_atom": 45, "magnetic_order": "none"}, "notes_on_the_results": {"notes": ["On their own k-mesh, these sums have 0.33 states per eV and atom at the Fermi level."]}, "run_times": {"this_property": ["r²SCAN single point with band energies, 5 runs (4 atoms, 9×9×9 k-mesh): from 6 s (bands at 45 k-points) to 18 s (bands at 320 k-points) on 4 vCPUs (AMD EPYC), summing to 54 s.", "BoltzTraP2, band interpolation and Boltzmann transport, 3 runs (4 atoms, 2 bands): from 7 s (45 irreducible k-points) to 8 s (104 irreducible k-points) on 4 vCPUs (Intel Xeon), summing to 22 s.", "Together these used 5.1 vCPU-minutes."]}}